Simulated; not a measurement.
{"formula": "CrTiF5", "space_group": "C2/m", "property": "band gap", "method": {"name": "HSE06, without phonons or spin–orbit coupling", "program": "dft", "known_error": "In our tests on 44 magnetic insulators of 3d metals, HSE06 missed the measured gap, mostly an edge of absorption, by 0.7 eV on average, and was usually too wide."}, "notes": ["Whether the gap is direct is judged in the zone of the magnetic cell, which is twice as large as the crystal's primitive cell and folds its bands.", "Excitations within a partly filled d shell can absorb light far below this gap.", "The remaining notes are on the crystal's structure and ground state.", "r²SCAN+U can choose the wrong magnetic order, or give one to a crystal that really has none.", "With a U, an order of the d orbitals can distort a crystal far more than it really does."], "caution": "The crystal's structure or ground state is in some doubt; see the notes after the results.", "structure": {"cell": {"a": 7.239, "b": 7.772, "c": 3.964, "beta": 114.96}, "sites": [["Cr", "2a", 0, 0, 0], ["Ti", "2b", 0, 0.5, 0], ["F", "2d", 0, 0.5, 0.5], ["F", "4g", 0, 0.2527, 0], ["F", "4i", 0.1942, 0, 0.768]], "relaxed_in": "r²SCAN+U (U = 1 eV on Cr and 1.4 eV on Ti)", "starting_structure": "a calculated one from the Alexandria database"}, "values": {"band_gap_eV": 3.34, "gap_type": "indirect, but nearly direct", "least_direct_gap_eV": 3.36, "sizes_of_the_largest_moments_within_atomic_spheres_μB": {"Cr": 3.1, "Ti": 0.72}}, "ground_state": {"method": "r²SCAN+U", "program": "dft", "energy_above_hull_meV_per_atom": 17, "band_gap_eV": 2.06, "magnetic_order": "antiferromagnetic"}, "notes_on_the_results": {"notes": ["The remaining notes are on the crystal's structure and ground state.", "The crystal's relaxation began in space group Immm with 7 atoms in the primitive cell, and didn't keep that symmetry.", "The lowest calculated mixture of competing phases rests on the fitted energy of Cr, with which that metal's compounds are usually off by 0.1 eV for each of its atoms, and seldom by over 0.3. Alloys and other metal-rich compounds of Cr are left out in r²SCAN+U, and one of them might lower the mixture."]}, "run_times": {"this_property": ["HSE06 single point with band energies (14 atoms, 45 k-points, bands at 6 k-points, spin-polarised): 33 s on 16 vCPUs (AMD EPYC)."]}}